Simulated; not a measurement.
{"material": "monolayer GaTe on Pt(110)", "family": "contacts to monolayer semiconductors", "design": {"channel": "GaTe", "contact": "Pt", "face": "(110)"}, "system": "monolayer GaTe on Pt(110)", "channel": "GaTe", "contact": "Pt", "contact_structure": "fcc", "contact_face": "(110)", "method": "One unstrained sheet on a slab of the contact, relaxed in r²SCAN+rVV10 by our DFT code, with 0.1 eV of Gaussian smearing, from a structure that the learned potential PET-MAD had chosen and relaxed. The Fermi level and the electrostatic potential are from r²SCAN+rVV10 single points in our DFT code. The work of separation is from r²SCAN+rVV10 single points on the whole and its two parts, in our DFT code. The free sheet's HSE06 band edges, from our DFT code, with corrections for spin–orbit coupling and the k-mesh from r²SCAN+rVV10 in VASP 6.6.1 (our patched build), are placed by the electrostatic potential at the sheet's innermost atoms. The values are the cells' weighted mean. The sheet can shift the work function even of this contact's underside, so that is taken from a single point on each bare slab, with the contact's atoms left in place, in r²SCAN+rVV10 in our DFT code. The change in the vacuum level is counted from that bare underside too, so it includes any change that the sheet makes by moving the contact's top atoms.", "check_against_measurements": {"summary": "Against published spectra of 18 monolayers on clean conductors (such as those of Bruix et al.), hole barriers were 0.20 eV off (root mean square, and 0.64 at worst), and the change from one channel to another 0.13 eV off, while three monolayer transistors' electron barriers (Xing et al. and Liu et al.) were 0.16 to 0.63 eV under the calculated ones. The change from one contact to another is much less sure: in those spectra it was 0.23 eV off, no better than predicting no change (0.20), and in devices, mostly of thicker flakes that were calculated as one sheet, it was 0.34 eV off against 0.42, a gain that rests on one laboratory's series, with only 5 of 14 large calculated changes measured at half their size or more. One more measured contact gave no result, as its relaxation didn't settle. A later comparison, with one spectrum each of MoSSe, WSSe, PtTe₂, phosphorene, arsenene and PbI₂ (such as that of Sakano et al.), was worse: their hole barriers were 0.38 eV off (0.73 for phosphorene), and a change of channel 0.41 eV, against 0.73 for predicting none. Beyond those, only the dichalcogenides of Mo and W, PtSe₂, InSe and GaSe were compared. The other properties, the metallic compounds and most of the other contacts weren't.", "properties": {"electron barrier": {"bar": "missed, with an error of 0.23 eV in a change of contact in spectra, against 0.20 for predicting no change, though it met the bar in devices and, over all the spectra, for a change of channel", "least_change_taken_as_resolved": "0.45 eV"}, "hole barrier": {"bar": "missed, with an error of 0.23 eV in a change of contact in spectra, against 0.20 for predicting no change, though it met the bar in devices and, over all the spectra, for a change of channel", "least_change_taken_as_resolved": "0.45 eV"}}, "failed": {"a barrier's change between two contacts, against spectra": "an error in a change of 0.23 eV, against a bar of 0.40 and 0.20 for predicting no change, though it beat that against devices"}}, "limits": "This is an ideal, clean and static contact to an undoped sheet, unlike a metal that is evaporated straight onto one. The free sheet's edges are moved rigidly, which leaves out the contact's screening of the gap and the mixing of their states. Barriers read from transistors can be far lower. Only pure Fe, Co and Ni have spin, and no charge density wave is looked for, though a contact's free top layer can relax into one. A thin slab's work function and the change in its vacuum level swing with its thickness, and the sheet can settle differently on each slab. Here the two slabs' changes are 0.09 eV apart (1.7% of the work function).", "caution": "Some of these results are doubtful; see the notes after them.", "definitions": "The electron barrier is the sheet's conduction edge less the Fermi level, and the hole barrier the Fermi level less its valence edge. The spacing is between the two facing planes of atoms. The work of separation parts the two without letting either relax.", "free_sheet": {"structure": "GaSe type", "lattice_A": [4.064, 4.064], "ionisation_energy_eV": 5.626, "electron_affinity_eV": 3.504}, "values": {"electron_barrier_eV": 0.884, "hole_barrier_eV": 1.239, "work_function_of_slab_underside_eV": 5.316, "vacuum_level_change_on_adding_sheet_eV": -0.917, "rigid_work_of_separation_J_per_m2": 1.454, "spacing_between_outer_planes_A": 2.311}, "cells": [{"contact_thickness": "6 planes", "contact_strains": [0.0354, 0.0145], "area_A2": 57.21, "weight": 0.5, "values": {"electron_barrier_eV": 0.866, "hole_barrier_eV": 1.256, "work_function_of_slab_underside_eV": 5.342, "vacuum_level_change_on_adding_sheet_eV": -0.961, "rigid_work_of_separation_J_per_m2": 1.6, "spacing_between_outer_planes_A": 2.289}, "largest_force_eV_per_A": 0.016, "structure_from_learned_potential": {"cell_A": [[4.064, 0.0, 0.0], [-0.0, 14.078, 0.0], [0.0, 0.0, 28.031]], "symbols": ["Ga", "Ga", "Te", "Te", "Ga", "Ga", "Te", "Te", "Ga", "Ga", "Te", "Te", "Ga", "Ga", "Te", "Te", "Pt", "Pt", "Pt", "Pt", "Pt", "Pt", "Pt", "Pt", "Pt", "Pt", "Pt", "Pt", "Pt", "Pt", "Pt", "Pt", "Pt", "Pt", "Pt", "Pt", "Pt", "Pt", "Pt", "Pt", "Pt", "Pt", "Pt", "Pt", "Pt", "Pt"], "positions_A": [[3.118, 0.518, 19.726], [3.137, 0.521, 17.296], [3.192, 2.849, 21.031], [3.227, 2.862, 16.05], [5.23, 4.019, 19.75], [5.221, 4.044, 17.32], [5.132, 6.396, 20.954], [5.1, 6.316, 15.95], [3.089, 7.539, 19.639], [3.109, 7.552, 17.188], [3.185, 9.903, 20.877], [3.241, 9.891, 15.824], [5.226, 11.072, 19.593], [5.231, 11.049, 17.139], [5.157, 13.381, 20.952], [5.134, 13.475, 15.969], [0.078, -0.04, 13.616], [-0.033, 2.838, 13.595], [0.062, 5.723, 13.608], [-0.034, 8.518, 13.641], [-0.052, 11.265, 13.633], [2.044, 12.662, 12.337], [2.045, 1.408, 12.352], [2.042, 4.257, 12.352], [2.045, 7.088, 12.342], [2.006, 9.874, 12.324], [0.0, 11.262, 10.971], [0.0, 0.0, 10.971], [0.0, 2.816, 10.971], [0.0, 5.631, 10.971], [0.0, 8.446, 10.971], [2.032, 9.854, 9.603], [2.032, 12.67, 9.603], [2.032, 1.408, 9.603], [2.032, 4.223, 9.603], [2.032, 7.039, 9.603], [0.0, 8.446, 8.084], [0.0, 11.262, 8.084], [0.0, 0.0, 8.084], [0.0, 2.816, 8.084], [0.0, 5.631, 8.084], [2.032, 7.039, 7.0], [2.032, 9.854, 7.0], [2.032, 12.67, 7.0], [2.032, 1.408, 7.0], [2.032, 4.223, 7.0]]}, "structure_after_dft": {"cell_A": [[4.064, 0.0, 0.0], [-0.0, 14.078, 0.0], [0.0, 0.0, 28.031]], "symbols": ["Ga", "Ga", "Te", "Te", "Ga", "Ga", "Te", "Te", "Ga", "Ga", "Te", "Te", "Ga", "Ga", "Te", "Te", "Pt", "Pt", "Pt", "Pt", "Pt", "Pt", "Pt", "Pt", "Pt", "Pt", "Pt", "Pt", "Pt", "Pt", "Pt", "Pt", "Pt", "Pt", "Pt", "Pt", "Pt", "Pt", "Pt", "Pt", "Pt", "Pt", "Pt", "Pt", "Pt", "Pt"], "positions_A": [[3.091, 0.49, 19.658], [3.085, 0.525, 17.223], [3.199, 2.818, 20.946], [3.25, 2.873, 16.007], [5.242, 4.002, 19.696], [5.241, 4.09, 17.258], [5.12, 6.35, 20.942], [5.027, 6.356, 15.891], [3.075, 7.49, 19.642], [3.053, 7.574, 17.182], [3.192, 9.869, 20.841], [3.272, 9.886, 15.764], [5.234, 11.026, 19.556], [5.259, 11.037, 17.093], [5.132, 13.354, 20.871], [5.081, 13.46, 15.916], [0.054, -0.042, 13.597], [-0.036, 2.824, 13.575], [0.033, 5.689, 13.59], [-0.007, 8.487, 13.646], [-0.048, 11.252, 13.619], [2.032, 12.656, 12.351], [2.037, 1.404, 12.365], [2.034, 4.25, 12.366], [2.034, 7.078, 12.359], [2.02, 9.861, 12.339], [0.0, 11.262, 10.947], [0.0, 0.0, 10.947], [0.0, 2.816, 10.947], [0.0, 5.631, 10.947], [0.0, 8.446, 10.947], [2.032, 9.854, 9.652], [2.032, 12.67, 9.652], [2.032, 1.408, 9.652], [2.032, 4.223, 9.652], [2.032, 7.039, 9.652], [0.0, 8.446, 8.118], [0.0, 11.262, 8.118], [0.0, 0.0, 8.118], [0.0, 2.816, 8.118], [0.0, 5.631, 8.118], [2.032, 7.039, 7.062], [2.032, 9.854, 7.062], [2.032, 12.67, 7.062], [2.032, 1.408, 7.062], [2.032, 4.223, 7.062]]}}, {"contact_thickness": "7 planes", "contact_strains": [0.0354, 0.0145], "area_A2": 57.21, "weight": 0.5, "values": {"electron_barrier_eV": 0.901, "hole_barrier_eV": 1.221, "work_function_of_slab_underside_eV": 5.29, "vacuum_level_change_on_adding_sheet_eV": -0.873, "rigid_work_of_separation_J_per_m2": 1.309, "spacing_between_outer_planes_A": 2.334}, "largest_force_eV_per_A": 0.01, "structure_from_learned_potential": {"cell_A": [[4.064, 0.0, 0.0], [-0.0, 14.078, 0.0], [0.0, 0.0, 29.39]], "symbols": ["Ga", "Ga", "Te", "Te", "Ga", "Ga", "Te", "Te", "Ga", "Ga", "Te", "Te", "Ga", "Ga", "Te", "Te", "Pt", "Pt", "Pt", "Pt", "Pt", "Pt", "Pt", "Pt", "Pt", "Pt", "Pt", "Pt", "Pt", "Pt", "Pt", "Pt", "Pt", "Pt", "Pt", "Pt", "Pt", "Pt", "Pt", "Pt", "Pt", "Pt", "Pt", "Pt", "Pt", "Pt", "Pt", "Pt", "Pt", "Pt", "Pt"], "positions_A": [[3.138, 0.522, 21.089], [3.16, 0.524, 18.661], [3.2, 2.856, 22.39], [3.22, 2.87, 17.418], [5.238, 4.028, 21.113], [5.217, 4.053, 18.685], [5.156, 6.405, 22.315], [5.133, 6.323, 17.311], [3.114, 7.546, 20.998], [3.138, 7.556, 18.55], [3.196, 9.909, 22.237], [3.239, 9.895, 17.192], [5.236, 11.077, 20.953], [5.235, 11.06, 18.501], [5.176, 13.386, 22.315], [5.162, 13.482, 17.33], [0.044, -0.015, 14.96], [0.002, 2.845, 14.945], [0.03, 5.71, 14.955], [-0.006, 8.512, 14.976], [-0.021, 11.283, 14.968], [2.042, 12.672, 13.759], [2.052, 1.418, 13.774], [2.05, 4.266, 13.775], [2.04, 7.096, 13.766], [2.019, 9.883, 13.744], [0.0, 11.262, 12.307], [0.0, 0.0, 12.307], [0.0, 2.816, 12.307], [0.0, 5.631, 12.307], [0.0, 8.446, 12.307], [2.032, 9.854, 10.952], [2.032, 12.67, 10.952], [2.032, 1.408, 10.952], [2.032, 4.223, 10.952], [2.032, 7.039, 10.952], [0.0, 8.446, 9.625], [0.0, 11.262, 9.625], [0.0, 0.0, 9.625], [0.0, 2.816, 9.625], [0.0, 5.631, 9.625], [2.032, 7.039, 8.068], [2.032, 9.854, 8.068], [2.032, 12.67, 8.068], [2.032, 1.408, 8.068], [2.032, 4.223, 8.068], [0.0, 5.631, 7.0], [0.0, 8.446, 7.0], [0.0, 11.262, 7.0], [0.0, 0.0, 7.0], [0.0, 2.816, 7.0]]}, "structure_after_dft": {"cell_A": [[4.064, 0.0, 0.0], [-0.0, 14.078, 0.0], [0.0, 0.0, 29.39]], "symbols": ["Ga", "Ga", "Te", "Te", "Ga", "Ga", "Te", "Te", "Ga", "Ga", "Te", "Te", "Ga", "Ga", "Te", "Te", "Pt", "Pt", "Pt", "Pt", "Pt", "Pt", "Pt", "Pt", "Pt", "Pt", "Pt", "Pt", "Pt", "Pt", "Pt", "Pt", "Pt", "Pt", "Pt", "Pt", "Pt", "Pt", "Pt", "Pt", "Pt", "Pt", "Pt", "Pt", "Pt", "Pt", "Pt", "Pt", "Pt", "Pt", "Pt"], "positions_A": [[3.118, 0.507, 21.062], [3.118, 0.522, 18.631], [3.209, 2.836, 22.355], [3.255, 2.867, 17.401], [5.25, 4.01, 21.096], [5.253, 4.063, 18.663], [5.135, 6.382, 22.3], [5.085, 6.326, 17.28], [3.091, 7.519, 20.999], [3.108, 7.558, 18.547], [3.203, 9.892, 22.202], [3.257, 9.885, 17.138], [5.244, 11.054, 20.924], [5.242, 11.052, 18.466], [5.158, 13.364, 22.269], [5.117, 13.476, 17.304], [0.052, -0.024, 14.949], [-0.028, 2.829, 14.933], [0.036, 5.682, 14.944], [-0.013, 8.481, 14.962], [-0.018, 11.265, 14.946], [2.04, 12.668, 13.733], [2.041, 1.409, 13.745], [2.039, 4.245, 13.745], [2.036, 7.067, 13.735], [2.021, 9.866, 13.719], [0.0, 11.262, 12.302], [0.0, 0.0, 12.302], [0.0, 2.816, 12.302], [0.0, 5.631, 12.302], [0.0, 8.446, 12.302], [2.032, 9.854, 10.94], [2.032, 12.67, 10.94], [2.032, 1.408, 10.94], [2.032, 4.223, 10.94], [2.032, 7.039, 10.94], [0.0, 8.446, 9.644], [0.0, 11.262, 9.644], [0.0, 0.0, 9.644], [0.0, 2.816, 9.644], [0.0, 5.631, 9.644], [2.032, 7.039, 8.096], [2.032, 9.854, 8.096], [2.032, 12.67, 8.096], [2.032, 1.408, 8.096], [2.032, 4.223, 8.096], [0.0, 5.631, 7.04], [0.0, 8.446, 7.04], [0.0, 11.262, 7.04], [0.0, 0.0, 7.04], [0.0, 2.816, 7.04]]}}], "notes_on_the_results": {"notes": ["the sheet is chemically bound, by over 1 J/m², so mixed states may lie in its gap, and the barriers only say where the free sheet's edges would lie"]}, "run_times": ["starting structure from the learned potential PET-MAD, 2 runs (46 to 51 atoms): 37 to 50 s each on 16 vCPUs (AMD EPYC).", "r²SCAN+rVV10 relaxation in our DFT code, 2 runs (46 to 51 atoms): 214 to 259 s each on 16 vCPUs (AMD EPYC).", "r²SCAN+rVV10 single point in our DFT code, 2 runs (46 to 51 atoms): 114 to 130 s each on 16 vCPUs (AMD EPYC).", "r²SCAN+rVV10 single points on the whole and its two parts in our DFT code, 2 runs (46 to 51 atoms): 166 to 179 s each on 16 vCPUs (AMD EPYC).", "single point in r²SCAN+rVV10, in our DFT code, 2 runs (30 to 35 atoms): 87 to 115 s each on 8 vCPUs (AMD EPYC)."]}